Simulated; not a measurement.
{"formula": "La2Pt8Ge", "space_group": "Amm2", "property": "Bader charges", "method": {"name": "r²SCAN, with Bader's analysis of the density", "program": "our DFT code", "known_error": "In our tests on over 100 crystals, our DFT code's and VASP's mean charges of an element differed by 0.01 e in the median, and by about 0.3 e at most, in perchlorates, where our DFT code's match a calculation with all the electrons."}, "notes": ["Sites are numbered by element in the order of the structure's list, and are given only where an element's atoms differ by 0.05 e or more.", "A Bader charge is not an oxidation state: in a salt it's usually smaller, and in an alloy it also counts how the atoms share the space.", "Our own script averages the atoms' charges, and gives any maximum of the density on a bond between two like atoms of a non-metal or metalloid to those atoms.", "Electrons between the atoms, as in an electride, count as an atom's unless the density has a maximum there.", "The values leave out spin–orbit coupling."], "structure": {"cell": {"a": 4.29, "b": 17.782, "c": 5.49}, "sites": [["La", "4d", 0, 0.1242, 0], ["Pt", "2a", 0, 0, 0.4908], ["Pt", "2b", 0.5, 0, 0.1536], ["Pt", "4d", 0, 0.202, 0.4955], ["Pt", "4e", 0.5, 0.1134, 0.4918], ["Pt", "4e", 0.5, 0.25, 0.2432], ["Ge", "2b", 0.5, 0, 0.729]], "relaxed_in": "r²SCAN", "starting_structure": "a calculated one from the Open Quantum Materials Database"}, "values": {"mean_charges_e": {"La": 1.78, "Pt": -0.51, "Ge": 0.57}, "charges_of_unlike_sites_e": {"Pt1": -0.56, "Pt2": -0.92, "Pt3": -0.44, "Pt4": -0.49, "Pt5": -0.39}, "mean_basin_volumes_Å3": {"La": 20.1, "Pt": 19.5, "Ge": 13.5}}, "ground_state": {"method": "r²SCAN", "program": "our DFT code", "energy_above_hull_meV_per_atom": 0, "magnetic_order": "none"}, "run_times": {"this_property": ["Our DFT code, r²SCAN single point with Bader charges (11 atoms, 432 k-points): 75 s on 4 vCPUs (AMD EPYC)."]}}